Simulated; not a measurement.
{"property": "adsorption energy", "adsorbate": "HfCl4", "adsorbate_name": "hafnium tetrachloride", "adsorbate_formula": "Cl4Hf", "surface": "Ru(0001), with a full layer of H in fcc hollows", "series": ["Adsorption of compounds of Hf on Ru(0001), with a full layer of H in fcc hollows, changing the ligands", "Adsorption of the compounds MCl4 on Ru(0001), with a full layer of H in fcc hollows, changing the central atom M", "Adsorption of HfCl4 on Ru(0001), changing how the surface is ended"], "definition": "The energy of the slab with one adsorbate, less those of the relaxed clean slab and the free adsorbate, so that a negative one means binding. It has no zero-point, thermal or spin–orbit term.", "method": "Plane-wave PAW DFT, with a dipole correction and Gaussian smearing of 0.2 eV, extrapolated to none. r²SCAN+rVV10 relaxed the slabs at a cutoff of 570 eV with a shifted 2×2 mesh, and their energies are single points with a shifted 3×3 mesh. rev-vdW-DF2 and vdW-DF2 each relaxed the lowest structure and its references again, with no search of its own (so a looser form may be lower in it) and with the slab scaled to its own lattice, at 510 eV (570 for vdW-DF2). The free adsorbate is in a box, at Γ with 0.01 eV of smearing. The DFT code's cutoffs are the middle of a smooth edge, and its single points have its search for lower electronic states. The slab's runs have no spin.", "slab": "The slab was cut from the bulk crystal, with 4 atomic layers. The lowest 2 are held at the bulk's places. Its cell has 64 Ru and 16 H, and one adsorbate on one side, which is 0.99 per nm².", "search": "The learned potential PET-MAD with D3 and another learned potential proposed poses from 208 starts and 48 further moves. DFT took a few steps in 10 trials, and went on to relax 5. The search was for the whole molecule, and didn't look for its reactions, whose products may lie much lower. Starts were put in contact, so a barrier may lie between the gas and a structure here.", "known_errors": "This sort of face wasn't checked against measurements. On others r²SCAN+rVV10 mostly bound small adsorbates too strongly, with mean errors of 23% for atoms, radicals and CO on bare metals, 31% for other molecules there and 41% on bare conducting compounds. Against the RPA on its own structures, on Cu, Ru, Mo and TiN, r²SCAN+rVV10 bound molecules more strongly by 0.42 eV on average (44%, in 38 cases), and atoms and radicals by 0.45 eV (12%, in 17). rev-vdW-DF2 did so by 21% and 13%. In 70 random cases, two searches that were at least as thorough as this one differed by over 0.05 eV in five (by up to 1.2 eV, or about 50%), and in a sixth only one of them found a minimum with the molecule whole. So a lower structure is missed in a few per cent or more. In 25 cases, 1.3 to 2 times the area moved the energy by 0.02 eV on average (1%), and 0.19 at most. On ten metallic faces two more held layers moved CO's and O's energies by 0.06 eV on average (2%), and by 0.13 at most.", "adsorption_energy_eV": {"r²SCAN+rVV10": -0.5, "rev-vdW-DF2": -0.41, "vdW-DF2": -0.41}, "agreement": "The 3 functionals agree on the sign. They span 0.09 eV, or 18% of r²SCAN+rVV10's value.", "log10_of_the_desorption_rate_per_s": {"about": "Only an estimate, which takes the binding energy for the barrier. Its prefactor of 1e16 per second is assumed, and could be off by two or three powers of ten. Each 0.1 eV of error in the energy is about another, and r²SCAN+rVV10 mostly binds too strongly, so the true rate is probably higher, and may lie outside the range. A reaction may come first.", "150 °C": {"r²SCAN+rVV10": 10, "range_over_the_functionals": [10, 11]}, "300 °C": {"r²SCAN+rVV10": 12, "range_over_the_functionals": [12, 12]}}, "in_r²SCAN+rVV10": {"geometry": {"about": "A bond here is a distance within 0.4 Å of the sum of two covalent radii, or 0.3 Å with H.", "binding": "No atom of it is within bonding distance of the surface, and it has no ordinary hydrogen bond.", "pair_that_comes_nearest_to_a_bond_ang": {"adsorbate Cl to surface Ru": 3.9}, "height_of_its_lowest_Cl_over_the_outermost_Ru_ang": 3.85, "its_most_changed_bonds_free_and_adsorbed_ang": {"Hf–Cl": [[2.3, 2.304], [2.3, 2.304], [2.3, 2.304], [2.3, 2.298]]}, "largest_move_in_the_slab_but_for_H_ang": {"Ru": 0.0}, "shortest_distance_to_its_periodic_images_ang": 7.0}, "parts_of_the_energy_eV": {"straining_the_slab": 0.0, "straining_the_adsorbate": 0.0, "joining_the_two_in_those_shapes": -0.5}, "rVV10's_term_within_the_whole_eV": -0.4, "bader_charges_e": {"net_on_the_adsorbate's_atoms": -0.02}, "dipole_of_the_free_adsorbate_debye": 0.01, "work_function_clean_and_covered_eV": [5.08, 5.05], "d_band_centre_of_the_clean_site_from_the_fermi_level_eV": {"Ru": -1.82}, "vibrations": {"about": "Harmonic and unscaled. The slab is fixed. Modes against the surface are rough, and those under 100 cm⁻¹ aren't listed.", "free_per_cm": [398, 396, 396, 383, 103, 103, 103, 103, 103], "adsorbed_per_cm": [399, 389, 389, 380, 111, 110, 103, 100, 100], "change_of_zero_point_energy_on_adsorption_eV": 0.01}, "other_relaxed_structures": [{"binding": "Its Hf is bonded to 1 Ru of the surface; 1 of its Cl is bonded to 1 Ru of the surface.", "closest_bonds": ["adsorbate Hf (which had bonds to 4 Cl) to surface Ru (which had 3 H among its neighbours), 2.92 Å", "adsorbate Cl (which had bonds to 1 Hf) to surface Ru (which had 3 H among its neighbours), 2.79 Å"], "energy_from_the_same_zero_eV": 0.0}], "structure": {"about": "In Å, from the slab's nearest atom, with z along the outward normal.", "cell_ang": [[10.788, 0.0, 0.0], [-5.394, 9.343, 0.0], [0.0, 0.0, 28.0]], "adsorbate": ["Hf -2.68 -0.03 3.55", "Cl -2.68 -0.03 5.84", "Cl -2.68 -2.21 2.83", "Cl -4.58 1.07 2.82", "Cl -0.79 1.07 2.83"], "nearest_atoms_of_the_slab": ["H 0.00 0.00 0.00", "H -1.35 -2.33 0.00", "H -5.41 0.00 0.00", "H -4.05 2.35 0.00", "H -4.06 -2.33 0.00", "H -1.36 2.35 0.00", "H -2.70 0.01 0.01", "H -2.70 -4.66 0.01", "H 1.34 2.34 0.01", "H -6.75 2.34 0.01", "Ru -4.05 0.79 -1.03"]}}, "as_the_other_functionals_relaxed_it": {"rev-vdW-DF2": {"lattice_longer_by_percent": 0.5, "distance_from_its_Cl_to_Ru_ang": 3.98}, "vdW-DF2": {"lattice_longer_by_percent": 3.6, "distance_from_its_Cl_to_Ru_ang": 4.08}}, "orbital_levels_from_the_vacuum_eV": {"about": "An empty level within 1.2 eV of the vacuum is left out.", "r²SCAN+rVV10": {"free_adsorbate": {"highest_filled": -8.66, "lowest_empty": -2.77}}}, "runs_below": "They are those on the slab with its adsorbate, and any that ran out of memory. The references' had like inputs, and are left out with their warnings. The first steps were stopped after six on purpose, which the DFT code can call a failure.", "run_times": ["relaxations with a learned potential, and not DFT (85 atoms): 14 s on one shared H100.", "search for poses with the learned potential PET-MAD-S 1.6.0 and D3 (85 atoms): 726 s on 16 vCPUs (AMD EPYC).", "r²SCAN+rVV10 first steps from several poses in the DFT code, 3 runs (85 atoms): 626 to 1,110 s each on 8 vCPUs (AMD EPYC).", "r²SCAN+rVV10 relaxation, 5 runs (85 atoms): 96 to 303 s each on 8 vCPUs (AMD EPYC).", "r²SCAN+rVV10 forces at displaced structures, for vibrations, in the DFT code (85 atoms): 2,484 s on 8 vCPUs (AMD EPYC).", "run in the DFT code that needed more memory: 581 s on 8 vCPUs (AMD EPYC).", "r²SCAN+rVV10 single point (85 atoms): 317 s on 16 vCPUs (AMD EPYC).", "r²SCAN+rVV10 single point, 4 runs (85 atoms): 466 to 655 s each on 8 vCPUs (AMD EPYC).", "rev-vdW-DF2 relaxation (85 atoms): 168 s on 8 vCPUs (AMD EPYC).", "rev-vdW-DF2 single point (85 atoms): 88 s on 8 vCPUs (AMD EPYC).", "vdW-DF2 relaxation (85 atoms): 412 s on 8 vCPUs (AMD EPYC).", "vdW-DF2 single point (85 atoms): 122 s on 8 vCPUs (AMD EPYC)."]}